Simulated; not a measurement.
{"formula": "RhGeTe4", "space_group": "Cmc2_1", "property": "orbital make-up of the electronic states", "method": {"name": "r²SCAN+rVV10, with Löwdin's projections of the states", "program": "our DFT code", "known_error": "In our tests on 61 crystals, our DFT code and VASP agreed within 0.05 eV on a centre and 1 point on a share nine times in ten, but another choice of orbitals often changes a share by 10 to 60% of itself, and typically moves a centre by 0.1 eV, or by 0.3 for an early metal's d and 0.7 for a metal's p."}, "notes": ["Our DFT code projects the states on free atoms' orbitals, made orthogonal by Löwdin's method, and our own script averages over energy, so counts and shares are approximate.", "A shell's centre is the mean energy of the middle 80% of its filled states, over all its element's atoms, and its marks are the means around their 10% and 90% points. Its count includes its share of the bonds, so a formally empty shell has one too.", "Energies are from the Fermi level, and states are counted down to −12 eV, or −17 for Ge 4s, Ge 4p, Te 5s and Te 5p. A shell may have gaps between its marks, so its centre is a mean and needn't be a level. Weight in a distant band can pull a mark far out, and the centre too.", "Densities of states are of both spins, and are converged to about 5%, except beside narrow peaks and in dips. Those at the Fermi level are averaged over about 0.1 eV, so beside a steep edge they take in its tail.", "The rest of the states lies in shells that aren't named, such as most elements' outer s, or in no orbital, as between the atoms. Most metals' empty p shells aren't projected on, so their neighbours' counts and shares take in part of that weight.", "These states are calculated without spin–orbit coupling, which would split Te 5p."], "structure": {"cell": {"a": 3.929, "b": 16.147, "c": 10.705}, "sites": [["Rh", "4a", 0, 0.1912, 0], ["Ge", "4a", 0, 0.259, 0.1981], ["Te", "4a", 0, 0.1351, 0.7597], ["Te", "4a", 0, 0.2038, 0.4335], ["Te", "4a", 0, 0.4119, 0.561], ["Te", "4a", 0, 0.441, 0.8124]], "relaxed_in": "r²SCAN+rVV10", "starting_structure": "a calculated one from the Open Quantum Materials Database"}, "values": {"filled_shells": {"Rh 4d": {"electrons_per_atom": 8.3, "centre_eV": -2.75, "lower_mark_eV": -4.7, "upper_mark_eV": -1.2}, "Ge 4s": {"electrons_per_atom": 1.6, "centre_eV": -8.56, "lower_mark_eV": -12.7, "upper_mark_eV": -3.6}, "Ge 4p": {"electrons_per_atom": 2.4, "centre_eV": null, "lower_mark_eV": null, "upper_mark_eV": -1.3}, "Te 5s": {"electrons_per_atom": 1.9, "centre_eV": -11.38, "lower_mark_eV": -13.0, "upper_mark_eV": -6.6}, "Te 5p": {"electrons_per_atom": 4.0, "centre_eV": -3.08, "lower_mark_eV": -6.1, "upper_mark_eV": -0.8}}, "states_at_the_fermi_level_per_eV_per_atom": 0.3, "mean_states_per_eV_per_atom_in_ranges_from_the_fermi_level": {"−1.5 to 0 eV": 0.63, "−0.3 to 0 eV": 0.38, "0 to 0.3 eV": 0.25, "0 to 1.5 eV": 0.31}, "shares_at_the_fermi_level_percent": {"Te 5p": 76, "Rh 4d": 14, "Ge 4p": 3, "Te 5s": 3, "Ge 4s": 1, "the rest": 3}, "states_at_the_fermi_level_per_eV_per_atom_of_its_element": {"Rh 4d": 0.25, "Ge 4s": 0.02, "Ge 4p": 0.057, "Te 5s": 0.013, "Te 5p": 0.34}}, "ground_state": {"method": "r²SCAN+rVV10", "program": "our DFT code", "energy_above_hull_meV_per_atom": 52, "magnetic_order": "none"}, "notes_on_the_results": {"notes": ["Part of Ge 4p lies far down, among the s bands, which pull its lower mark down to −10.9 eV, and can pull its centre too, which comes out at −4.14 eV, so neither is given as a value.", "Within 1.5 eV of the Fermi level the density of states, per eV and atom and averaged over about 0.1 eV, is highest (1.08) at −1.45 eV. Within 1.5 eV of the Fermi level it is lowest (0.063) at +0.85 eV.", "The remaining notes are on the crystal's structure and ground state.", "Another structure of this formula, one from Alexandria in space group C2/m, lies 20 meV per atom below the crystal."]}, "run_times": {"this_property": ["Our DFT code, r²SCAN+rVV10 single point with density of states (12 atoms, 324 k-points, 1,734-point k-mesh for the density of states): 3.7 min on 16 vCPUs (Intel Xeon)."]}}